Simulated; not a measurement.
{"material": "amorphous SiO₂/largely crystalline HfO₂ with an oxide layer of 75% Mo and 25% Ta", "family": "dipole layers between amorphous silica and largely crystalline hafnia", "design": {"dopant": "Ta", "codopant": "Mo", "share": 75}, "added_cations_1e14_per_cm2": {"Mo": 5.44, "Ta": 1.81}, "method": "Learned potentials made this structure. NEP89 quenched the two films, and PET-MAD relaxed them, and then, with every mass set to 25 u, melted the middle of the stack at 5000 K, held it at 3200 K for 4.5 ps, cooled it to 1400 K in 9 ps and then to 100 K, and relaxed it. r²SCAN at 500 eV (PAW, Γ point, dipole correction) then relaxed it for up to 12 steps, towards 0.12 eV/Å. Atoms tagged 0 stayed where the potentials put them, and those tagged 2 moved as one body. The undoped stacks' and crystalline oxides' values were calculated beforehand in the DFT code, with the same PAW files. A threshold shift is the vacuum step of a blank, which is the same stack with a layer of HfO₂, less this stack's.", "check_against_measurements": "This method missed its check: for six elements, differences between mean shifts were 0.32 V off, where 0.25 was allowed and predicting no change gives 0.44. That supports a large change's direction, and not its size. The other quantities are unchecked. No measured shift was compared for Mo.", "limits": "There is no silicon channel, gate metal or fixed charge, and the layer was put at the interface by hand. The potentials have no explicit long-range electrostatics. PET-MAD's energies favour large dipoles more than r²SCAN's do, so it probably exaggerates differences between layers. The slab's free faces can set its gap. The melt's height is fixed by an assumed volume for each oxide, which the added thickness mostly repeats.", "note": "This is one small glass. Its step scatters from glass to glass by 0.6 to 1.2 V, depending on the layer, so only the mean of many is a prediction. A state's shares are as the DFT code divides it among the atoms, and another division would give other shares.", "zero_of_the_shifts": "The blank only adds HfO₂ to HfO₂, which should shift nothing, yet its vacuum step lies 0.26 ± 0.05 V from that of the stack with no layer, for an unknown cause. So the zero of these shifts is unsure by about that much, and those from the blank were mostly more negative than the measured ones.", "threshold_shift_of_all_cells_V": {"mean": -0.42, "standard_error": 0.08, "cells": 127, "mean_from_the_stack_with_no_layer": -0.156}, "r2SCAN": {"vacuum_step_hafnia_less_silica_eV": -0.931, "slab_gap_eV": 2.554, "highest_filled_state_shares": {"O": 0.95, "Si": 0.0, "Hf": 0.04, "Mo": 0.0, "Ta": 0.01}, "lowest_empty_state_shares": {"O": 0.38, "Si": 0.0, "Hf": 0.02, "Mo": 0.56, "Ta": 0.04}, "threshold_shift_V": -0.677, "largest_force_left_eV_per_angstrom": 0.073, "dopants": {"Mo": {"effective_coordination_number": 4.06, "oxygen_bond_angstrom": 1.795, "share_of_its_oxygens_on_Si": 0.16, "share_of_its_oxygens_on_Hf": 0.36}, "Ta": {"effective_coordination_number": 5.66, "oxygen_bond_angstrom": 1.99, "share_of_its_oxygens_on_Si": 0.0, "share_of_its_oxygens_on_Hf": 0.64}}, "Si_O_Si_bridges": 46, "oxygens_on_one_Si": 4, "O_O_bonds": 0}, "structure_from_the_learned_potentials": {"cell_angstrom": [10.5, 10.5, 30.0], "elements": "O O O Si O Si O Si O O O Si Si O Si O Si O O Si O O O Si Si O O O Si Si O Si O Si O Si O Si O Si O O Si O Si O O O O Si O O O O O O O O O O Si O Si O Si O O O O O Si O Hf Hf O Hf O O O O O O Hf O Hf Hf O Hf O Hf O O O O O Hf Hf Hf O O Hf O Hf O O O O Hf Hf O O O Hf O O O Hf O O Hf O O O Hf O O O O O O Hf O Hf O O O Hf O O Hf O O Hf O Mo O O O O O O O Mo O O Mo O O Ta O O O Mo Mo O O O Mo O O O O Ta O O", "tags": "1110100110100011111010010000001110010101011001001011010100111100100011102221121221221211112211121112121211212121221211222122212121112122121212211111111111111111111111111111111", "positions_angstrom": [[2.678, 5.718, 9.668], [3.972, 1.793, 11.604], [4.622, 0.354, 9.603], [3.048, 6.274, 8.232], [5.756, 5.837, 9.495], [3.704, 4.766, 5.767], [3.866, 1.414, 7.278], [5.098, 0.716, 11.124], [10.335, 8.659, 11.816], [5.513, 8.206, 5.153], [6.404, 4.956, 11.851], [8.765, 9.824, 6.085], [5.03, 0.634, 8.094], [2.208, 0.648, 5.329], [1.414, 8.501, 11.499], [5.242, 9.768, 11.838], [5.628, 7.238, 8.762], [7.838, 9.214, 11.253], [8.513, 1.731, 9.604], [8.962, 6.721, 6.276], [4.25, 6.593, 11.771], [8.94, 5.704, 7.556], [10.147, 10.12, 5.241], [2.91, 5.881, 11.249], [7.987, 1.631, 8.072], [7.657, 6.452, 5.306], [0.04, 3.918, 8.713], [5.44, 9.821, 7.203], [5.764, 9.775, 5.596], [8.961, 4.293, 8.353], [2.134, 9.117, 12.854], [6.348, 8.67, 11.364], [0.833, 1.248, 9.04], [3.611, 1.467, 5.677], [2.461, 5.691, 5.164], [5.587, 6.148, 12.62], [8.666, 0.412, 7.275], [8.154, 1.664, 11.187], [1.766, 6.825, 7.411], [0.792, 10.124, 8.939], [6.324, 6.992, 7.35], [7.875, 4.366, 9.623], [3.697, 3.164, 10.738], [6.371, 1.542, 8.145], [6.106, 6.777, 5.744], [9.307, 0.616, 11.692], [8.414, 3.063, 7.423], [5.112, 5.533, 5.341], [1.738, 9.307, 10.083], [1.471, 6.856, 5.802], [6.112, 8.349, 9.788], [9.814, 9.649, 9.463], [4.819, 0.511, 5.001], [3.089, 4.326, 11.737], [8.879, 8.308, 6.681], [5.176, 3.489, 10.098], [3.632, 4.993, 7.388], [3.628, 3.132, 5.355], [1.71, 6.909, 11.611], [0.596, 2.947, 11.093], [9.335, 9.634, 11.024], [6.459, 7.498, 12.452], [1.202, 9.896, 5.747], [1.726, 8.403, 5.268], [6.377, 4.598, 10.268], [1.096, 9.805, 7.352], [4.09, 7.516, 8.431], [7.354, 10.024, 5.268], [6.582, 1.356, 11.284], [2.604, 3.002, 9.535], [0.987, 2.794, 9.527], [10.402, 6.494, 5.535], [4.084, 9.421, 24.565], [9.341, 9.416, 24.577], [5.231, 0.668, 24.999], [2.976, 9.573, 20.932], [9.047, 1.826, 18.95], [0.304, 2.416, 23.181], [0.223, 9.536, 15.276], [5.556, 5.92, 23.18], [5.227, 4.171, 24.994], [4.48, 9.077, 19.676], [4.08, 5.918, 24.565], [8.087, 2.416, 22.994], [5.525, 0.633, 19.59], [1.422, 0.668, 23.463], [6.884, 4.203, 21.367], [0.497, 7.753, 19.544], [1.694, 4.168, 21.381], [8.51, 5.861, 20.881], [0.307, 9.418, 23.182], [8.082, 5.92, 22.994], [1.737, 4.008, 17.043], [9.34, 4.096, 20.815], [4.602, 6.383, 19.964], [1.417, 7.667, 23.459], [5.705, 4.351, 19.619], [2.8, 2.419, 20.772], [6.939, 7.704, 21.239], [2.791, 0.673, 24.938], [2.099, 2.148, 17.532], [10.484, 7.662, 24.992], [2.8, 5.726, 20.779], [5.226, 7.668, 24.996], [9.589, 7.773, 21.128], [6.873, 0.667, 21.336], [8.045, 0.668, 24.956], [8.312, 9.459, 20.899], [4.081, 2.418, 24.567], [1.624, 0.702, 21.351], [2.83, 5.915, 22.976], [5.53, 0.541, 14.661], [1.418, 4.166, 23.46], [2.836, 9.429, 22.978], [0.755, 0.567, 17.574], [5.562, 9.421, 23.186], [8.175, 2.458, 20.846], [9.372, 6.51, 19.03], [2.787, 4.169, 24.934], [9.339, 2.414, 24.577], [0.302, 5.915, 23.177], [1.581, 9.518, 19.565], [8.041, 7.669, 24.951], [6.672, 4.169, 23.476], [10.484, 4.165, 24.995], [8.217, 4.196, 17.882], [2.834, 2.416, 22.976], [3.576, 5.961, 16.313], [2.788, 7.67, 24.928], [9.41, 0.677, 21.126], [0.297, 0.665, 19.634], [9.88, 5.791, 16.57], [9.336, 5.914, 24.576], [5.206, 4.45, 17.692], [8.041, 4.167, 24.95], [8.091, 9.426, 22.995], [1.39, 5.941, 16.933], [10.488, 0.665, 24.998], [1.956, 7.617, 21.246], [6.676, 0.669, 23.48], [6.917, 9.547, 19.438], [5.561, 2.418, 23.187], [6.671, 7.669, 23.477], [6.889, 5.628, 16.12], [10.296, 3.04, 12.762], [1.518, 7.012, 14.992], [4.069, 4.026, 20.684], [6.99, 2.336, 16.293], [3.669, 1.899, 18.887], [5.22, 5.791, 14.126], [6.535, 7.526, 17.784], [1.261, 2.407, 19.423], [1.735, 8.719, 14.653], [7.072, 5.868, 19.397], [9.614, 9.425, 19.026], [5.086, 5.083, 15.948], [8.72, 0.297, 16.828], [0.742, 7.998, 17.497], [5.939, 7.749, 19.484], [5.532, 0.503, 17.474], [9.808, 2.71, 16.26], [4.873, 3.437, 15.319], [8.493, 2.524, 17.285], [9.834, 9.479, 17.012], [0.064, 4.534, 13.495], [8.486, 2.924, 12.16], [3.027, 9.235, 15.573], [5.2, 1.478, 16.009], [3.386, 1.515, 16.107], [1.733, 6.113, 19.049], [6.511, 2.456, 19.483], [8.736, 8.127, 16.729], [8.246, 6.185, 17.421], [0.394, 1.846, 13.797], [4.149, 0.762, 21.081]]}, "structure_after_r2SCAN": {"cell_angstrom": [10.5, 10.5, 30.0], "elements": "O O O Si O Si O Si O O O Si Si O Si O Si O O Si O O O Si Si O O O Si Si O Si O Si O Si O Si O Si O O Si O Si O O O O Si O O O O O O O O O O Si O Si O Si O O O O O Si O Hf Hf O Hf O O O O O O Hf O Hf Hf O Hf O Hf O O O O O Hf Hf Hf O O Hf O Hf O O O O Hf Hf O O O Hf O O O Hf O O Hf O O O Hf O O O O O O Hf O Hf O O O Hf O O Hf O O Hf O Mo O O O O O O O Mo O O Mo O O Ta O O O Mo Mo O O O Mo O O O O Ta O O", "tags": "1110100110100011111010010000001110010101011001001011010100111100100011102221121221221211112211121112121211212121221211222122212121112122121212211111111111111111111111111111111", "positions_angstrom": [[2.65, 5.734, 9.664], [3.985, 1.825, 11.606], [4.618, 0.379, 9.606], [3.048, 6.274, 8.232], [5.78, 5.874, 9.506], [3.704, 4.766, 5.767], [3.866, 1.414, 7.278], [5.113, 0.751, 11.121], [10.43, 8.776, 11.842], [5.513, 8.206, 5.153], [6.402, 4.969, 11.843], [8.765, 9.824, 6.085], [5.03, 0.634, 8.094], [2.208, 0.648, 5.329], [1.491, 8.571, 11.465], [5.296, 9.799, 11.817], [5.634, 7.263, 8.757], [7.9, 9.265, 11.202], [8.521, 1.732, 9.6], [8.962, 6.721, 6.276], [4.279, 6.648, 11.691], [8.94, 5.704, 7.556], [10.147, 10.12, 5.241], [2.922, 5.923, 11.236], [7.987, 1.631, 8.072], [7.657, 6.452, 5.306], [0.04, 3.918, 8.713], [5.44, 9.821, 7.203], [5.764, 9.775, 5.596], [8.961, 4.293, 8.353], [2.312, 9.25, 12.722], [6.41, 8.729, 11.3], [0.87, 1.282, 9.004], [3.611, 1.467, 5.677], [2.461, 5.691, 5.164], [5.62, 6.221, 12.535], [8.666, 0.412, 7.275], [8.164, 1.705, 11.186], [1.766, 6.825, 7.411], [0.826, 10.158, 8.926], [6.324, 6.992, 7.35], [7.879, 4.372, 9.617], [3.71, 3.198, 10.743], [6.371, 1.542, 8.145], [6.106, 6.777, 5.744], [9.327, 0.684, 11.72], [8.414, 3.063, 7.423], [5.112, 5.533, 5.341], [1.793, 9.336, 10.027], [1.471, 6.856, 5.802], [6.145, 8.411, 9.729], [9.859, 9.708, 9.478], [4.819, 0.511, 5.001], [3.111, 4.372, 11.737], [8.879, 8.308, 6.681], [5.179, 3.52, 10.083], [3.632, 4.993, 7.388], [3.628, 3.132, 5.355], [1.743, 6.974, 11.608], [0.617, 2.965, 11.076], [9.397, 9.709, 11.042], [6.539, 7.524, 12.338], [1.202, 9.896, 5.747], [1.726, 8.403, 5.268], [6.385, 4.616, 10.257], [1.096, 9.805, 7.352], [4.09, 7.516, 8.431], [7.354, 10.024, 5.268], [6.592, 1.403, 11.276], [2.626, 3.032, 9.535], [1.011, 2.818, 9.514], [10.402, 6.494, 5.535], [4.258, 9.77, 24.402], [9.514, 9.765, 24.415], [5.404, 1.017, 24.836], [3.148, 9.921, 20.771], [9.221, 2.164, 18.773], [0.478, 2.765, 23.018], [0.494, 9.829, 15.144], [5.73, 6.269, 23.018], [5.4, 4.52, 24.832], [4.657, 9.418, 19.533], [4.254, 6.267, 24.402], [8.26, 2.766, 22.832], [5.709, 0.976, 19.446], [1.596, 1.017, 23.3], [7.069, 4.557, 21.217], [0.688, 8.092, 19.374], [1.864, 4.514, 21.214], [8.672, 6.209, 20.721], [0.481, 9.767, 23.019], [8.256, 6.269, 22.831], [1.94, 4.312, 16.85], [9.503, 4.445, 20.629], [4.767, 6.715, 19.788], [1.59, 8.016, 23.296], [5.881, 4.691, 19.505], [2.971, 2.764, 20.61], [7.106, 8.039, 21.078], [2.964, 1.022, 24.775], [2.301, 2.458, 17.362], [10.658, 8.012, 24.83], [2.976, 6.068, 20.63], [5.4, 8.018, 24.833], [9.767, 8.123, 20.964], [7.052, 1.007, 21.177], [8.218, 1.018, 24.793], [8.493, 9.801, 20.743], [4.255, 2.767, 24.404], [1.794, 1.049, 21.183], [3.003, 6.264, 22.813], [5.744, 0.833, 14.522], [1.592, 4.515, 23.297], [3.009, 9.778, 22.815], [0.956, 0.895, 17.41], [5.736, 9.77, 23.023], [8.362, 2.797, 20.685], [9.527, 6.866, 18.865], [2.961, 4.518, 24.771], [9.512, 2.763, 24.414], [0.475, 6.264, 23.014], [1.752, 9.858, 19.406], [8.215, 8.018, 24.788], [6.846, 4.518, 23.314], [10.657, 4.514, 24.832], [8.38, 4.543, 17.733], [3.008, 2.765, 22.814], [3.779, 6.29, 16.304], [2.961, 8.019, 24.765], [9.587, 1.017, 20.956], [0.477, 1.011, 19.459], [10.057, 6.107, 16.415], [9.51, 6.263, 24.413], [5.387, 4.684, 17.585], [8.214, 4.516, 24.788], [8.264, 9.775, 22.832], [1.585, 6.24, 16.8], [10.662, 1.014, 24.835], [2.133, 7.964, 21.083], [6.85, 1.018, 23.317], [7.102, 9.878, 19.288], [5.734, 2.768, 23.024], [6.845, 8.018, 23.314], [7.021, 5.937, 15.986], [10.29, 3.165, 12.72], [1.736, 7.238, 14.871], [4.242, 4.368, 20.55], [7.19, 2.664, 16.116], [3.86, 2.242, 18.729], [5.243, 5.991, 14.054], [6.73, 7.878, 17.619], [1.446, 2.743, 19.244], [1.974, 8.945, 14.545], [7.23, 6.217, 19.245], [9.794, 9.769, 18.835], [5.243, 5.361, 15.88], [8.961, 0.654, 16.6], [0.952, 8.315, 17.343], [6.119, 8.087, 19.314], [5.75, 0.838, 17.34], [9.981, 3.118, 16.088], [5.021, 3.693, 15.238], [8.676, 2.878, 17.111], [10.036, 9.816, 16.844], [0.064, 4.705, 13.343], [8.482, 2.995, 12.125], [3.32, 9.435, 15.403], [5.382, 1.777, 15.858], [3.57, 1.732, 15.958], [1.888, 6.429, 18.908], [6.701, 2.796, 19.347], [8.95, 8.459, 16.553], [8.436, 6.523, 17.255], [0.416, 2.043, 13.81], [4.32, 1.107, 20.924]]}, "run_times": ["melt and quench of 2 cells with the learned potential PET-MAD, 64 runs (175 atoms): 2,414 to 6,155 s each on 4 vCPUs (AMD EPYC, Intel Xeon).", "r²SCAN relaxation, 128 runs (175 atoms): 132 to 1,248 s each on 16 vCPUs (AMD EPYC, Intel Xeon).", "HSE06 single point, 4 runs (175 atoms): 655 to 1,782 s each on 16 vCPUs (AMD EPYC, Intel Xeon)."]}